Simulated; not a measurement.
{"film": "amorphous In–Ga–Zn oxide (In:Ga:Zn = 3:1:1)", "defect": "one added H", "method": "Plane-wave PAW DFT in VASP 6.6.1, with the potentials In_d, Ga_d_GW, Zn, O and H, at 450 eV, in a periodic amorphous cell of about 72 metal atoms, made self-consistent at the one k-point (¼, ¼, ¼). Each run begins with a rough one in PBEsol, which in a charged cell gives a BRMIX warning, as it starts from neutral atoms. Every run is a single point at a structure that r²SCAN relaxed in our DFT code, in a cell that a learned potential had quenched. A defect's structure is a minimum from a search about one site. It needn't be the lowest there, nor its charge the stable one. The cell has one defect for about 100 O, and a uniform background cancels any charge. Its O are matched to the perfect film's by the least movement, which also names any vacant site, and a distance from the defect is from the nearest of that site and its H. r²SCAN and LAK are meta-GGAs, and HSE06 is a screened hybrid. A quadrupole coupling, as NMR sees it, is C_Q = eQV_zz/h, where V_zz is the largest principal value in size of the electric field gradient at the nucleus, with the atoms at rest and no spin. η is that tensor's asymmetry, from 0 to 1, and near 1 the sign of C_Q means little. Q is 2.85783 for ²H, −25.58 for ¹⁷O, 772 for ¹¹⁵In, 107 for ⁷¹Ga and 122 for ⁶⁷Zn, in mb (Pyykkö, Mol. Phys. 116, 1328, 2018), the last good to 8%. The cores are frozen, so their polarisation is left out. The atoms described are any H, any hydroxyl's O, the nearest metal to any H on metal and, where electrons are trapped, the nearby metal or pair of metals whose spheres gain most s electrons in r²SCAN. Beside an H, those must also match the metals that hold the electrons in our DFT code. If that leaves no O or no metal, the most changed one is added, which is that within 4 Å whose 1s level the defect moves most, up or down. In, Ga and Zn count as bonded to O within 2.65, 2.35 and 2.5 Å, and to H within 2.45, 2.2 and 2.25, and H to O within 1.3.", "film's_making": "The film is modelled by 8 cubic, periodic and stoichiometric cells of 168 atoms, with no surface and no hydrogen of their own. A learned potential cooled each from a melt, at 10 K/ps from 1,900 to 700 K, at no pressure. r²SCAN relaxed the cells to zero pressure, though a cube keeps a shear stress of about 1 GPa, and aged them: it put a vacancy (neutral, and +2) or a proton at each O, or a hydride beside each metal atom, relaxed, undid that and relaxed again, and kept any form that was over 0.04 eV lower with no O–O or metal–metal bond. A wider search can still find lower ones. A sputtered or ALD film isn't made so, and its structure may differ.", "known_errors": "Against PySCF's r²SCAN with all electrons in 11 small molecules, the gradients at In, Ga and Zn were on average 10 to 12% too small with the usual potentials, and 2 to 4% with semicore ones, which free the next s and p shells. With either they were about 4% too small at O, and 3% too large at H. In four cells of amorphous InGaZnO₄, semicore potentials raised In's by 10%, Ga's by 9% and Zn's by 4%. No value here is corrected for that. In five defects' cells with the usual potentials, a cutoff of 600 eV or four k-points moved an element's in r²SCAN by under 1% on average. No larger cell was tried, and no second code has repeated a film.", "lab_check": "Against seven measured couplings of Zn, Ga and O in crystalline oxides and hydroxides, r²SCAN's median miss was 20%, which misses our bar of 15%, LAK's 20% and HSE06's 18%. r²SCAN's were 20 to 26% too small at three Ga, 43% at the one Zn, and up to 17% too large at three O. With semicore potentials, which we tried afterwards, its median miss was 18%. We found none at In or H, or in a film.", "series": "Quadrupole couplings: added H atoms in amorphous In–Ga–Zn oxide (In:Ga:Zn = 3:1:1)", "cell": {"name": "cell 3, site 71", "atoms_with_no_defect": "In42 Ga14 Zn14 O98", "side_Å": 13.0, "film's_density_g/cm³": 6.27}, "charge": "−1", "hydrogen_is": "H on metal", "atoms_within_4_Å_of_the_defect_or_described_below,_by_their_numbers_in_this_cell,_xyz_in_Å": "H 168: 0.00 0.00 0.00; In 32: 0.94 1.19 0.97; Ga 48: -0.07 -1.85 0.00; O 88: 1.35 -1.37 -1.21; O 109: -1.92 -1.59 0.19; O 151: -0.61 0.79 2.39; O 126: 0.47 2.41 -0.90; In 9: 1.55 0.88 -2.14; O 96: -2.55 1.02 -0.71; O 71: 0.39 -2.19 1.77; In 1: -2.51 0.90 1.45; O 113: 2.58 -0.10 1.64; O 145: -0.24 0.62 -3.13; O 93: 3.00 0.93 -0.68; In 29: -1.37 2.13 -2.03; Zn 61: -3.28 -0.83 -1.01; In 6: 3.53 -0.99 -0.14; In 23: -0.66 -1.02 3.49; O 159: -0.18 -3.67 -0.66; In 15: 1.05 -2.02 -3.16; O 106: 2.01 2.67 2.02", "about_this_form": ["This form came from a search for H on metal, which usually isn't the lowest at this charge: in r²SCAN a hydroxyl beside a metal–metal bond is often lower."], "nuclei": [{"nucleus": "²H of atom 168", "is": "an H on metal", "neighbours_(and_how_many_O_each_metal_has)": "In at 1.81 Å (4 O), Ga at 1.85 Å (4 O); nearest O at 2.28 and 2.51 Å", "C_Q_MHz": {"r²SCAN": 0.06, "LAK": 0.062, "HSE06": 0.062}, "η": {"r²SCAN": 0.22, "LAK": 0.21, "HSE06": 0.24}}, {"nucleus": "¹⁷O of atom 151", "is": "the most changed O within 4 Å", "neighbours_(and_how_many_O_each_metal_has)": "In at 2.12 Å (6 O), In at 2.13 Å (6 O), In at 2.14 Å (4 O)", "from_the_defect_Å": 2.59, "in_the_perfect_film": "In at 2.07 Å (5 O), In at 2.12 Å (5 O), In at 2.15 Å (6 O)", "moved_from_there_Å": 0.43, "in_the_perfect_film_in_r²SCAN": {"C_Q_MHz": 5.08, "η": 0.63}, "C_Q_MHz": {"r²SCAN": 4.68, "LAK": 4.38, "HSE06": 4.9}, "η": {"r²SCAN": 0.33, "LAK": 0.32, "HSE06": 0.33}}, {"nucleus": "¹¹⁵In of atom 32", "is": "the nearest metal to an H on metal", "neighbours": "O at 2.10, 2.14, 2.20 and 2.28 Å; H at 1.81 Å; nearest metal Zn at 2.92 Å", "from_the_defect_Å": 1.81, "in_the_perfect_film": "O at 2.07, 2.08, 2.11, 2.14 and 2.51 Å; nearest metal Zn at 2.87 Å", "moved_from_there_Å": 0.17, "in_the_perfect_film_in_r²SCAN": {"C_Q_MHz": 219, "η": 0.41}, "C_Q_MHz": {"r²SCAN": -315, "LAK": -315, "HSE06": -334}, "η": {"r²SCAN": 0.31, "LAK": 0.3, "HSE06": 0.3}}], "other_atoms_within_4_Å": {"columns": "the atom (and its neighbours), its distance from the defect in Å, C_Q in MHz in the perfect film in r²SCAN, the same here in r²SCAN, LAK and HSE06, and η here in r²SCAN", "rows": ["Ga 48 (4 O and 1 H, was 4 O) 1.85 14.1 -11.2 -11.3 -11.9 0.45", "O 88 (In3Ga, was In2Ga) 2.28 4.02 4.03 3.78 4.23 0.33", "O 109 (InGaZn) 2.51 4.42 4.60 4.37 4.75 0.75", "O 126 (In4, was In3) 2.61 -4.11 -1.78 -1.73 -1.83 0.56", "In 9 (6 O) 2.78 -198 -255 -255 -268 0.75", "O 96 (In2Zn2) 2.83 3.10 3.23 3.00 3.38 0.68", "O 71 (In2GaZn) 2.84 -2.75 -2.35 -2.23 -2.48 0.49", "In 1 (6 O, was 5 O) 3.04 183 219 218 230 0.60", "O 113 (In3Zn) 3.06 2.24 -2.18 -2.04 -2.31 0.73", "O 145 (In2Ga) 3.20 3.82 4.05 3.65 4.34 0.51", "O 93 (In3, was In4) 3.22 2.70 2.85 2.63 3.03 0.35", "In 29 (5 O) 3.25 140 133 131 140 0.36", "Zn 61 (4 O) 3.53 35.4 36.6 37.5 36.7 0.46", "In 6 (6 O, was 5 O) 3.67 -198 -217 -215 -228 0.56", "In 23 (6 O) 3.70 99 119 119 125 0.31", "O 159 (InGa2) 3.74 5.07 5.10 4.80 5.30 0.35", "In 15 (5 O) 3.90 163 -191 -190 -203 0.94", "O 106 (InZn2) 3.91 3.20 3.51 3.24 3.66 0.14"]}, "run_times": ["r²SCAN ground state, with core levels and field gradients, in VASP, 2 runs (168 to 169 atoms): 531 to 705 s each on 16 vCPUs (AMD EPYC, Intel Xeon).", "LAK ground state, with core levels and field gradients, in VASP (169 atoms): 744 s on 16 vCPUs (Intel Xeon).", "HSE06 ground state, with core levels and field gradients, in VASP (169 atoms): 2,447 s on 16 vCPUs (Intel Xeon)."]}